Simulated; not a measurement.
{"material": "amorphous Al₂Mg₂O₅ on monolayer MoSe₂", "family": "amorphous insulators on monolayer channels", "design": {"channel": "MoSe2", "host": "Mg", "guest": "Al", "share": 0.5, "nitrogen": 0}, "what": "one cell of amorphous Al₂Mg₂O₅", "formula": "Al28Mg28O70", "method": "Quenched from the melt with the learned potential PET-MAD, which also gave the vibrations, and relaxed with its cell in r²SCAN (our DFT code). The gap with vibrations is from one snapshot, so its difference from the gap at rest is noisy. A gap is at Γ. It passes over one filled level for every 20 anions, and up to as many empty ones that are spread over fewer than ten atoms. The optical permittivity is from r²SCAN in VASP.", "check_against_measurements": {"summary": "This method failed its check, against 20 barriers for holes by photoemission on MoS₂ and WS₂ of one or more layers. A change of insulator was 1.31 eV off (root mean square), where 0.5 was allowed and predicting no change gives 1.28. The values were 1.0 eV off, and the worst, one each of TiO₂ and ZnO, 2.5 eV. Three changes of channel on silica were 0.95 eV off, against 0.57. Six conduction edges by internal photoemission were from 0.4 eV too low to 1.4 eV too high. These figures are from before hydrogen was tethered to the anions in the melt. The channel's gap, which the barrier for electrons subtracts, is unchecked, as are the density, the permittivity and the bonds.", "properties": {}}, "caveats": ["By our own rule, a cell is partly crystallised if its cations' strongest Bragg peak is over half a perfect crystal's. Glassy ones have 0.15 to 0.4 of it, and some lie between.", "The hybrid's gaps of these glasses can miss those of real films by about 2 eV either way. Silica's is 9.9 eV against a measured 8.9 (Afanas'ev and Stesmans, 2000)."], "quench_ps": 14.1, "partly_crystallised": false, "density_g_cm3": 2.693, "optical_permittivity_zz": 2.596, "gap_ev": {"r2scan": 4.004, "hse06": 5.072, "dielectric_dependent_pbe0": 7.139, "dielectric_dependent_pbe0_with_vibrations": 6.797}, "cations": {"Al": {"anions_around": 4.0, "median_bond_angstrom": 1.769}, "Mg": {"anions_around": 4.429, "median_bond_angstrom": 2.006}}, "largest_force_left_ev_angstrom": 0.056, "structure_from_learned_potential": {"lattice_angstrom": [[11.584, 0.0, 0.0], [0.0, 11.584, 0.0], [0.0, 0.0, 11.584]], "sites_fractional": [["Al", 0.108, 0.8273, 0.4106], ["Mg", 0.741, 0.2358, 0.2793], ["O", 0.8322, 0.1651, 0.5751], ["O", 0.7773, 0.5876, 0.8577], ["Mg", 0.5717, 0.4588, 0.6298], ["Al", 0.3331, 0.427, 0.5012], ["O", 0.5761, 0.5402, 0.3398], ["Al", 0.708, 0.8975, 0.9218], ["Mg", 0.6074, 0.6419, 0.7817], ["O", 0.4411, 0.6119, 0.8659], ["O", 0.8338, 0.7455, 0.6845], ["O", 0.1011, 0.9201, 0.0287], ["Mg", 0.959, 0.8038, 0.0307], ["O", 0.3618, 0.0987, 0.5706], ["Al", 0.5954, 0.1372, 0.0561], ["O", 0.4042, 0.3743, 0.6313], ["Al", 0.8891, 0.2921, 0.6384], ["O", 0.9656, 0.2077, 0.7336], ["Al", 0.252, 0.9456, 0.9741], ["Mg", 0.0257, 0.9591, 0.8649], ["O", 0.4655, 0.4698, 0.084], ["O", 0.7866, 0.9119, 0.2597], ["Mg", 0.7385, 0.6209, 0.0324], ["O", 0.5983, 0.3207, 0.2455], ["O", 0.0968, 0.2949, 0.3195], ["O", 0.9696, 0.7558, 0.189], ["O", 0.3662, 0.3506, 0.8853], ["Mg", 0.2885, 0.076, 0.7485], ["Al", 0.6781, 0.0197, 0.2676], ["Mg", 0.4913, 0.739, 0.9708], ["O", 0.9339, 0.5539, 0.0546], ["Mg", 0.6552, 0.7933, 0.5654], ["O", 0.5825, 0.7003, 0.1024], ["O", 0.3516, 0.5729, 0.4736], ["O", 0.7033, 0.4616, 0.0622], ["Al", 0.0936, 0.2963, 0.4762], ["Al", 0.7542, 0.4351, 0.8092], ["O", 0.3674, 0.847, 0.9461], ["O", 0.6206, 0.3645, 0.4988], ["Al", 0.3937, 0.0395, 0.2114], ["O", 0.9862, 0.9476, 0.6848], ["O", 0.5693, 0.2761, 0.9992], ["Al", 0.8985, 0.6705, 0.8087], ["Mg", 0.8497, 0.155, 0.8527], ["Al", 0.9251, 0.8595, 0.2916], ["O", 0.0028, 0.5115, 0.2886], ["O", 0.2195, 0.2282, 0.7413], ["Al", 0.3, 0.642, 0.3441], ["O", 0.2271, 0.4821, 0.7523], ["Al", 0.3054, 0.3489, 0.7496], ["O", 0.7936, 0.405, 0.6657], ["Mg", 0.7056, 0.7883, 0.177], ["O", 0.7815, 0.6378, 0.2217], ["O", 0.2342, 0.5404, 0.9907], ["O", 0.2237, 0.6957, 0.764], ["O", 0.5284, 0.9746, 0.2631], ["Mg", 0.3653, 0.2273, 0.003], ["O", 0.6457, 0.7519, 0.3934], ["Al", 0.4752, 0.002, 0.6065], ["O", 0.9235, 0.2888, 0.1454], ["Al", 0.2092, 0.2265, 0.2366], ["O", 0.0656, 0.3346, 0.9714], ["O", 0.9915, 0.1174, 0.941], ["O", 0.9553, 0.8061, 0.4297], ["Al", 0.8433, 0.9004, 0.7004], ["Al", 0.9631, 0.363, 0.2748], ["O", 0.185, 0.4151, 0.4981], ["Mg", 0.5108, 0.8539, 0.37], ["Al", 0.1237, 0.5869, 0.7077], ["O", 0.6066, 0.4612, 0.7912], ["O", 0.3141, 0.5511, 0.2266], ["Mg", 0.8532, 0.3949, 0.0323], ["O", 0.4193, 0.7288, 0.3231], ["O", 0.1084, 0.153, 0.5099], ["O", 0.9692, 0.362, 0.5306], ["O", 0.1919, 0.9348, 0.8064], ["O", 0.2767, 0.3157, 0.1332], ["O", 0.0109, 0.5644, 0.8065], ["O", 0.4123, 0.3385, 0.4074], ["O", 0.5064, 0.8763, 0.5319], ["O", 0.0692, 0.931, 0.291], ["O", 0.2926, 0.114, 0.3062], ["Mg", 0.467, 0.9843, 0.8999], ["Al", 0.7106, 0.6198, 0.3546], ["O", 0.6164, 0.0157, 0.965], ["Mg", 0.0866, 0.2397, 0.8363], ["Mg", 0.0688, 0.5014, 0.9594], ["Mg", 0.0877, 0.5496, 0.4377], ["O", 0.0608, 0.643, 0.5839], ["O", 0.7046, 0.1205, 0.158], ["O", 0.7033, 0.1034, 0.3873], ["Mg", 0.9885, 0.0926, 0.6042], ["Mg", 0.1202, 0.8451, 0.6706], ["O", 0.969, 0.791, 0.8666], ["O", 0.8326, 0.3514, 0.3435], ["O", 0.4243, 0.9599, 0.7417], ["O", 0.5826, 0.1112, 0.5988], ["O", 0.7501, 0.9365, 0.5857], ["Mg", 0.903, 0.6899, 0.5398], ["O", 0.4541, 0.1256, 0.1085], ["Mg", 0.4761, 0.2336, 0.5408], ["Mg", 0.237, 0.058, 0.468], ["Al", 0.1374, 0.984, 0.1656], ["Al", 0.9318, 0.6089, 0.197], ["O", 0.2851, 0.9567, 0.1388], ["O", 0.583, 0.6349, 0.6128], ["Mg", 0.5008, 0.4378, 0.9131], ["O", 0.8052, 0.9763, 0.8296], ["Al", 0.7163, 0.0796, 0.5362], ["O", 0.8061, 0.5823, 0.4617], ["Al", 0.5894, 0.3802, 0.1091], ["Al", 0.2939, 0.5818, 0.8557], ["Mg", 0.3311, 0.8249, 0.7822], ["Al", 0.0224, 0.2145, 0.0549], ["O", 0.1167, 0.136, 0.1481], ["O", 0.1813, 0.8997, 0.5183], ["O", 0.8099, 0.3191, 0.888], ["O", 0.6095, 0.7985, 0.8583], ["O", 0.1633, 0.6938, 0.3688], ["Al", 0.3096, 0.4632, 0.1049], ["O", 0.3197, 0.0785, 0.9255], ["Mg", 0.4999, 0.6507, 0.4661], ["O", 0.7838, 0.8119, 0.0256], ["Mg", 0.4837, 0.6093, 0.2033], ["Al", 0.5496, 0.3907, 0.3677], ["Mg", 0.7937, 0.4192, 0.4893]]}, "structure_after_r2scan": {"lattice_angstrom": [[11.841, 0.109, -0.034], [0.109, 11.099, 0.192], [-0.034, 0.192, 11.998]], "sites_fractional": [["Al", 0.1002, 0.8229, 0.4086], ["Mg", 0.71, 0.235, 0.3035], ["O", 0.8255, 0.166, 0.5653], ["O", 0.8097, 0.5659, 0.8754], ["Mg", 0.6799, 0.4922, 0.5816], ["Al", 0.3328, 0.4211, 0.5002], ["O", 0.567, 0.5701, 0.3582], ["Al", 0.704, 0.8927, 0.9222], ["Mg", 0.5659, 0.6365, 0.77], ["O", 0.4169, 0.6545, 0.8402], ["O", 0.849, 0.7309, 0.6949], ["O", 0.1055, 0.9083, 0.0367], ["Mg", 0.9602, 0.773, 0.0333], ["O", 0.3604, 0.0842, 0.5669], ["Al", 0.5937, 0.1337, 0.0647], ["O", 0.3889, 0.3546, 0.6244], ["Al", 0.8787, 0.2988, 0.621], ["O", 0.9546, 0.2134, 0.7209], ["Al", 0.2516, 0.9392, 0.0026], ["Mg", 0.0411, 0.9449, 0.8668], ["O", 0.4692, 0.4767, 0.0549], ["O", 0.7826, 0.9102, 0.2588], ["Mg", 0.7091, 0.6437, 0.9877], ["O", 0.5936, 0.3504, 0.2436], ["O", 0.0991, 0.2882, 0.3101], ["O", 0.9597, 0.758, 0.1937], ["O", 0.3768, 0.3176, 0.8673], ["Mg", 0.279, 0.071, 0.7628], ["Al", 0.6665, 0.0087, 0.2803], ["Mg", 0.4848, 0.7329, 0.976], ["O", 0.9581, 0.5659, 0.0658], ["Mg", 0.6537, 0.7973, 0.5701], ["O", 0.5764, 0.7216, 0.1099], ["O", 0.3424, 0.5745, 0.473], ["O", 0.71, 0.4907, 0.0712], ["Al", 0.0879, 0.2899, 0.462], ["Al", 0.7566, 0.4326, 0.8147], ["O", 0.3663, 0.8521, 0.9618], ["O", 0.6715, 0.3737, 0.4596], ["Al", 0.3913, 0.0405, 0.2064], ["O", 0.9842, 0.9412, 0.6878], ["O", 0.5973, 0.2812, 0.0129], ["Al", 0.9146, 0.6567, 0.8162], ["Mg", 0.8532, 0.1511, 0.8487], ["Al", 0.9189, 0.8599, 0.2936], ["O", 0.9766, 0.4991, 0.3021], ["O", 0.2098, 0.2229, 0.7298], ["Al", 0.2979, 0.6492, 0.3452], ["O", 0.2353, 0.4778, 0.7509], ["Al", 0.3049, 0.3366, 0.7416], ["O", 0.7938, 0.4118, 0.6745], ["Mg", 0.7181, 0.7852, 0.166], ["O", 0.7795, 0.64, 0.2507], ["O", 0.2455, 0.5445, 0.9851], ["O", 0.2095, 0.6985, 0.7556], ["O", 0.5171, 0.9788, 0.2696], ["Mg", 0.2906, 0.2432, 0.9882], ["O", 0.6399, 0.784, 0.4062], ["Al", 0.471, 0.9977, 0.6298], ["O", 0.9601, 0.316, 0.1058], ["Al", 0.2116, 0.2294, 0.2305], ["O", 0.1247, 0.3127, 0.9532], ["O", 0.9976, 0.1144, 0.9282], ["O", 0.9521, 0.7989, 0.4282], ["Al", 0.8465, 0.8918, 0.7102], ["Al", 0.9725, 0.3457, 0.2471], ["O", 0.1879, 0.402, 0.48], ["Mg", 0.4968, 0.8806, 0.3986], ["Al", 0.1239, 0.5785, 0.7059], ["O", 0.6126, 0.4708, 0.8081], ["O", 0.3351, 0.5753, 0.2207], ["Mg", 0.8494, 0.423, 0.021], ["O", 0.4044, 0.7556, 0.3471], ["O", 0.1001, 0.1428, 0.5052], ["O", 0.9642, 0.3645, 0.5134], ["O", 0.1907, 0.9299, 0.7923], ["O", 0.276, 0.3334, 0.137], ["O", 0.0267, 0.5474, 0.8123], ["O", 0.4338, 0.3455, 0.4182], ["O", 0.4955, 0.8638, 0.5605], ["O", 0.0608, 0.9323, 0.2917], ["O", 0.2977, 0.119, 0.3018], ["Mg", 0.4495, 0.0126, 0.9297], ["Al", 0.7001, 0.6462, 0.372], ["O", 0.6137, 0.0101, 0.9713], ["Mg", 0.0786, 0.2393, 0.8154], ["Mg", 0.0848, 0.4898, 0.9693], ["Mg", 0.0866, 0.543, 0.4369], ["O", 0.0582, 0.6224, 0.5812], ["O", 0.6837, 0.1215, 0.1787], ["O", 0.6799, 0.0869, 0.4016], ["Mg", 0.9812, 0.0896, 0.6012], ["Mg", 0.1279, 0.8458, 0.6657], ["O", 0.9738, 0.782, 0.8755], ["O", 0.8525, 0.3007, 0.3098], ["O", 0.4262, 0.9728, 0.7674], ["O", 0.5781, 0.1074, 0.6077], ["O", 0.7515, 0.9306, 0.599], ["Mg", 0.9047, 0.685, 0.5482], ["O", 0.4458, 0.111, 0.0856], ["Mg", 0.4643, 0.2235, 0.5431], ["Mg", 0.235, 0.0524, 0.4699], ["Al", 0.1321, 0.9763, 0.1698], ["Al", 0.92, 0.6073, 0.2039], ["O", 0.2798, 0.9488, 0.1537], ["O", 0.59, 0.6368, 0.6104], ["Mg", 0.5138, 0.3856, 0.9069], ["O", 0.7957, 0.9712, 0.8276], ["Al", 0.7094, 0.0768, 0.5448], ["O", 0.7896, 0.5851, 0.4782], ["Al", 0.5973, 0.4024, 0.1064], ["Al", 0.2869, 0.5854, 0.8468], ["Mg", 0.3302, 0.8231, 0.8014], ["Al", 0.0413, 0.2115, 0.0331], ["O", 0.1254, 0.1361, 0.1397], ["O", 0.1757, 0.8898, 0.5116], ["O", 0.8169, 0.3151, 0.8956], ["O", 0.6223, 0.7645, 0.8758], ["O", 0.1567, 0.6863, 0.3614], ["Al", 0.328, 0.4817, 0.104], ["O", 0.2838, 0.0782, 0.9357], ["Mg", 0.4785, 0.6676, 0.4902], ["O", 0.7872, 0.8038, 0.0211], ["Mg", 0.4856, 0.6595, 0.2289], ["Al", 0.5578, 0.4105, 0.3694], ["Mg", 0.836, 0.426, 0.4139]]}, "run_times": ["r²SCAN and HSE06 on the channel in our DFT code, 2 runs (3 to 12 atoms): 10 to 58 s each on 16 vCPUs (AMD EPYC).", "melt, quench and vibrations of the glass with PET-MAD, 6 runs (126 atoms): 1,269 to 2,663 s each on 4 vCPUs (AMD EPYC, Intel Xeon).", "r²SCAN relaxation of the glass in our DFT code, 6 runs (126 atoms): 90 to 244 s each on 16 vCPUs (AMD EPYC, Intel Xeon).", "levels of the glass in our DFT code, once with HSE06 and twice with dielectric-dependent PBE0, 6 runs (126 atoms): 185 to 324 s each on 16 vCPUs (AMD EPYC).", "melt and quench of the film with PET-MAD, 16 runs (165 atoms): 1,434 to 2,857 s each on 4 vCPUs (AMD EPYC, Intel Xeon).", "relaxation of the sheet on the film with PET-MAD and D3, 16 runs (201 atoms): 438 to 733 s each on 4 vCPUs (AMD EPYC, Intel Xeon).", "r²SCAN+rVV10 relaxation of the stack in our DFT code, 16 runs (201 atoms): 74 to 218 s each on 16 vCPUs (AMD EPYC, Intel Xeon)."]}